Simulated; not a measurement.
{"material": "amorphous AlSmO₃ on 4H-SiC", "family": "amorphous insulators on GaN and silicon carbide", "design": {"channel": "4H-SiC", "host": "Al", "guest": "Sm", "share": 0.5, "nitrogen": 0}, "what": "one periodic stack of amorphous AlSmO₃ and 4H-SiC(0001), with two interfaces", "formula": "Al20Sm20C120H24O72Si120", "method": "Quenched from the melt with the learned potential PET-MAD, and partly relaxed in r²SCAN (our DFT code) with the channel's inner planes held. The barriers use this stack's line-up, HSE06 edges for the channel, and dielectric-dependent PBE0 edges for the vibrating glass. The channel is two mirrored halves, whose backs are capped with hydrogen and face each other across a gap.", "check_against_measurements": {"summary": "Barriers for holes were compared with 18 photoemission values from three groups, mostly of simple oxides on GaN. A change of insulator within one group's values was 0.63 eV off, against 1.03 eV for predicting no change, but among the metal oxides alone it was hardly better than predicting no change. Barriers for electrons failed the same check (1.6 eV off, no better than no change), and oxynitrides, the interface's own dipole and the other properties are unchecked.", "properties": {"barrier for holes": {"bar": "missed, with an error in a change of 0.63 eV, where 0.5 was allowed and predicting no change gives 1.03", "least_change_taken_as_resolved": "0.65 eV"}}, "failed": {"barrier for electrons": "an error in a change of 1.63 eV, against a bar of 0.50 and 1.60 for predicting no change"}}, "known_limit": "Against 12 measured cases on GaN and SiC, ten of this method's conduction edges were within about 0.8 eV, as often high as low. MgO's was about 3 eV too low, and that of an oxide of Al and Ti 1.5 eV too high. So a change in the barrier for electrons between insulators was no better than predicting none. Where our DFT code holds a lanthanide's 4f shell in the core, it uses pslibrary's PAW files with an added f projector. That projector was set by agreement with VASP, so a repeat in VASP isn't wholly independent.", "caveats": ["The learned potential treated Sm as Y. DFT has Sm with its 4f shell in the core, so the edges leave out any 4f levels.", "By our own rule, a cell is partly crystallised if its cations' strongest Bragg peak is over half a perfect crystal's. Glassy ones have 0.15 to 0.4 of it, and some lie between.", "The hybrid's gaps of these glasses can miss those of real films by about 2 eV either way. Silica's is 9.9 eV against a measured 8.9 (Afanas'ev and Stesmans, 2000), and MgO's barriers on GaN are 2.3 eV for holes and 0.1 for electrons, against a measured 1.2 and 2.8 (Supardan and colleagues, 2019)."], "against_photoemission": "This very pair wasn't compared. In the check's Al₂O₃ on 4H-SiC, the insulator's conduction edge over the channel's valence edge is 0.82 eV below one group's measured value, and the barrier for holes is 0.71 eV above one group's measured value. In the check's Al₂Hf₂O₇ on 4H-SiC, the insulator's conduction edge over the channel's valence edge is 0.24 eV below one group's measured value, and the barrier for holes is 1.01 eV above one group's measured value. This design may miss by another amount.", "quench_ps": 13.8, "partly_crystallised": false, "strongest_bragg_peak_of_the_cations": 0.257, "barriers_ev": {"electrons": 0.713, "holes": 2.378}, "r2scan_gap_at_one_k_point_ev": 2.939, "largest_force_left_ev_angstrom": 0.114, "structure_from_learned_potential": {"lattice_angstrom": [[9.228, 5.328, 0.0], [-9.228, 5.328, 0.0], [0.0, 0.0, 45.428]], "sites_fractional": [["Si", 0.0029, 0.5071, 0.6015], ["Si", 0.1673, 0.8399, 0.6025], ["Si", 0.9955, 0.0081, 0.6049], ["Si", 0.1669, 0.34, 0.6042], ["Si", 0.3327, 0.6717, 0.6032], ["Si", 0.3336, 0.1715, 0.6041], ["Si", 0.4986, 0.5069, 0.6027], ["Si", 0.6673, 0.8375, 0.6045], ["Si", 0.5069, 0.0087, 0.606], ["Si", 0.6684, 0.3452, 0.6015], ["Si", 0.8344, 0.6722, 0.6038], ["Si", 0.8338, 0.184, 0.6043], ["C", 0.168, 0.6734, 0.5889], ["C", 0.3377, 0.0059, 0.5908], ["C", 0.1658, 0.1704, 0.5907], ["C", 0.3322, 0.5051, 0.5892], ["C", 0.5018, 0.8393, 0.5908], ["C", 0.4982, 0.3385, 0.5895], ["C", 0.6681, 0.6724, 0.5897], ["C", 0.8311, 0.0099, 0.5914], ["C", 0.6663, 0.1749, 0.5896], ["C", 0.8365, 0.508, 0.5885], ["C", 0.9996, 0.8416, 0.5903], ["C", 0.0015, 0.3396, 0.5891], ["Si", 0.1669, 0.6677, 0.5475], ["Si", 0.3347, 0.0012, 0.5484], ["Si", 0.1663, 0.1669, 0.5485], ["Si", 0.3329, 0.5007, 0.5479], ["Si", 0.5005, 0.8345, 0.5485], ["Si", 0.4992, 0.3338, 0.5478], ["Si", 0.6669, 0.6678, 0.548], ["Si", 0.8329, 0.0019, 0.5486], ["Si", 0.6664, 0.1675, 0.548], ["Si", 0.8339, 0.5015, 0.5473], ["Si", 0.9997, 0.835, 0.5482], ["Si", 0.0001, 0.3338, 0.5477], ["C", 0.1667, 0.5, 0.5341], ["C", 0.3333, 0.8333, 0.5341], ["C", 0.1667, 1.0, 0.5341], ["C", 0.3333, 0.3333, 0.5341], ["C", 0.5, 0.6667, 0.5341], ["C", 0.5, 0.1667, 0.5341], ["C", 0.6667, 0.5, 0.5341], ["C", 0.8333, 0.8333, 0.5341], ["C", 0.6667, 1.0, 0.5341], ["C", 0.8333, 0.3333, 0.5341], ["C", 0.0, 0.6667, 0.5341], ["C", 0.0, 0.1667, 0.5341], ["Si", 0.1667, 0.5, 0.4924], ["Si", 0.3333, 0.8333, 0.4924], ["Si", 0.1667, 1.0, 0.4924], ["Si", 0.3333, 0.3333, 0.4924], ["Si", 0.5, 0.6667, 0.4924], ["Si", 0.5, 0.1667, 0.4924], ["Si", 0.6667, 0.5, 0.4924], ["Si", 0.8333, 0.8333, 0.4924], ["Si", 0.6667, 1.0, 0.4924], ["Si", 0.8333, 0.3333, 0.4924], ["Si", 0.0, 0.6667, 0.4924], ["Si", 0.0, 0.1667, 0.4924], ["C", 0.1667, 0.6667, 0.4785], ["C", 0.3333, 0.0, 0.4785], ["C", 0.1667, 0.1667, 0.4785], ["C", 0.3333, 0.5, 0.4785], ["C", 0.5, 0.8333, 0.4785], ["C", 0.5, 0.3333, 0.4785], ["C", 0.6667, 0.6667, 0.4785], ["C", 0.8333, 0.0, 0.4785], ["C", 0.6667, 0.1667, 0.4785], ["C", 0.8333, 0.5, 0.4785], ["C", 0.0, 0.8333, 0.4785], ["C", 0.0, 0.3333, 0.4785], ["Si", 0.1667, 0.6667, 0.437], ["Si", 0.3333, 0.0, 0.437], ["Si", 0.1667, 0.1667, 0.437], ["Si", 0.3333, 0.5, 0.437], ["Si", 0.5, 0.8333, 0.437], ["Si", 0.5, 0.3333, 0.437], ["Si", 0.6667, 0.6667, 0.437], ["Si", 0.8333, 0.0, 0.437], ["Si", 0.6667, 0.1667, 0.437], ["Si", 0.8333, 0.5, 0.437], ["Si", 0.0, 0.8333, 0.437], ["Si", 0.0, 0.3333, 0.437], ["C", 1.0, 0.5, 0.4232], ["C", 0.1667, 0.8333, 0.4232], ["C", 0.0, 0.0, 0.4232], ["C", 0.1667, 0.3333, 0.4232], ["C", 0.3333, 0.6667, 0.4232], ["C", 0.3333, 0.1667, 0.4232], ["C", 0.5, 0.5, 0.4232], ["C", 0.6667, 0.8333, 0.4232], ["C", 0.5, 1.0, 0.4232], ["C", 0.6667, 0.3333, 0.4232], ["C", 0.8333, 0.6667, 0.4232], ["C", 0.8333, 0.1667, 0.4232], ["Si", 1.0, 0.5, 0.3815], ["Si", 0.1667, 0.8333, 0.3815], ["Si", 0.0, 0.0, 0.3815], ["Si", 0.1667, 0.3333, 0.3815], ["Si", 0.3333, 0.6667, 0.3815], ["Si", 0.3333, 0.1667, 0.3815], ["Si", 0.5, 0.5, 0.3815], ["Si", 0.6667, 0.8333, 0.3815], ["Si", 0.5, 1.0, 0.3815], ["Si", 0.6667, 0.3333, 0.3815], ["Si", 0.8333, 0.6667, 0.3815], ["Si", 0.8333, 0.1667, 0.3815], ["C", 0.1667, 0.6667, 0.3677], ["C", 0.3333, 0.0, 0.3677], ["C", 0.1667, 0.1667, 0.3677], ["C", 0.3333, 0.5, 0.3677], ["C", 0.5, 0.8333, 0.3677], ["C", 0.5, 0.3333, 0.3677], ["C", 0.6667, 0.6667, 0.3677], ["C", 0.8333, 0.0, 0.3677], ["C", 0.6667, 0.1667, 0.3677], ["C", 0.8333, 0.5, 0.3677], ["C", 0.0, 0.8333, 0.3677], ["C", 0.0, 0.3333, 0.3677], ["H", 0.1667, 0.6667, 0.3441], ["H", 0.3333, 0.0, 0.3441], ["H", 0.1667, 0.1667, 0.3441], ["H", 0.3333, 0.5, 0.3441], ["H", 0.5, 0.8333, 0.3441], ["H", 0.5, 0.3333, 0.3441], ["H", 0.6667, 0.6667, 0.3441], ["H", 0.8333, 0.0, 0.3441], ["H", 0.6667, 0.1667, 0.3441], ["H", 0.8333, 0.5, 0.3441], ["H", 0.0, 0.8333, 0.3441], ["H", 0.0, 0.3333, 0.3441], ["Si", 0.9994, 0.4981, 0.9999], ["Si", 0.1683, 0.8335, 0.9993], ["Si", 0.004, 0.0014, 0.9988], ["Si", 0.166, 0.329, 0.001], ["Si", 0.3313, 0.6611, 0.9991], ["Si", 0.3347, 0.1687, 0.0], ["Si", 0.5059, 0.4978, 0.0011], ["Si", 0.6666, 0.8341, 0.9983], ["Si", 0.4965, 0.0013, 0.0014], ["Si", 0.6651, 0.3329, 0.002], ["Si", 0.8402, 0.6676, 0.9977], ["Si", 0.8278, 0.1657, 0.9996], ["C", 0.1676, 0.6656, 0.0133], ["C", 0.3307, 0.9994, 0.0141], ["C", 0.1672, 0.1652, 0.0142], ["C", 0.3359, 0.4989, 0.0136], ["C", 0.4982, 0.8313, 0.0123], ["C", 0.5002, 0.3323, 0.0156], ["C", 0.6719, 0.6701, 0.0123], ["C", 0.8332, 0.0002, 0.0122], ["C", 0.665, 0.1656, 0.0149], ["C", 0.8344, 0.5004, 0.0134], ["C", 0.0021, 0.8338, 0.0131], ["C", 0.997, 0.3305, 0.0136], ["Si", 0.167, 0.6666, 0.0552], ["Si", 0.3323, 0.9998, 0.0555], ["Si", 0.1667, 0.1661, 0.0555], ["Si", 0.3338, 0.5, 0.0553], ["Si", 0.4995, 0.8324, 0.055], ["Si", 0.4997, 0.333, 0.0562], ["Si", 0.6683, 0.6679, 0.0548], ["Si", 0.8333, 1.0, 0.0548], ["Si", 0.6666, 0.1666, 0.056], ["Si", 0.8338, 0.5007, 0.0552], ["Si", 0.0004, 0.8334, 0.0549], ["Si", 0.9989, 0.3325, 0.0553], ["C", 0.1667, 0.5, 0.0692], ["C", 0.3333, 0.8333, 0.0692], ["C", 0.1667, 1.0, 0.0692], ["C", 0.3333, 0.3333, 0.0692], ["C", 0.5, 0.6667, 0.0692], ["C", 0.5, 0.1667, 0.0692], ["C", 0.6667, 0.5, 0.0692], ["C", 0.8333, 0.8333, 0.0692], ["C", 0.6667, 1.0, 0.0692], ["C", 0.8333, 0.3333, 0.0692], ["C", 0.0, 0.6667, 0.0692], ["C", 0.0, 0.1667, 0.0692], ["Si", 0.1667, 0.5, 0.1109], ["Si", 0.3333, 0.8333, 0.1109], ["Si", 0.1667, 1.0, 0.1109], ["Si", 0.3333, 0.3333, 0.1109], ["Si", 0.5, 0.6667, 0.1109], ["Si", 0.5, 0.1667, 0.1109], ["Si", 0.6667, 0.5, 0.1109], ["Si", 0.8333, 0.8333, 0.1109], ["Si", 0.6667, 1.0, 0.1109], ["Si", 0.8333, 0.3333, 0.1109], ["Si", 0.0, 0.6667, 0.1109], ["Si", 0.0, 0.1667, 0.1109], ["C", 0.1667, 0.6667, 0.1247], ["C", 0.3333, 0.0, 0.1247], ["C", 0.1667, 0.1667, 0.1247], ["C", 0.3333, 0.5, 0.1247], ["C", 0.5, 0.8333, 0.1247], ["C", 0.5, 0.3333, 0.1247], ["C", 0.6667, 0.6667, 0.1247], ["C", 0.8333, 0.0, 0.1247], ["C", 0.6667, 0.1667, 0.1247], ["C", 0.8333, 0.5, 0.1247], ["C", 0.0, 0.8333, 0.1247], ["C", 0.0, 0.3333, 0.1247], ["Si", 0.1667, 0.6667, 0.1663], ["Si", 0.3333, 0.0, 0.1663], ["Si", 0.1667, 0.1667, 0.1663], ["Si", 0.3333, 0.5, 0.1663], ["Si", 0.5, 0.8333, 0.1663], ["Si", 0.5, 0.3333, 0.1663], ["Si", 0.6667, 0.6667, 0.1663], ["Si", 0.8333, 0.0, 0.1663], ["Si", 0.6667, 0.1667, 0.1663], ["Si", 0.8333, 0.5, 0.1663], ["Si", 0.0, 0.8333, 0.1663], ["Si", 0.0, 0.3333, 0.1663], ["C", 1.0, 0.5, 0.18], ["C", 0.1667, 0.8333, 0.18], ["C", 0.0, 0.0, 0.18], ["C", 0.1667, 0.3333, 0.18], ["C", 0.3333, 0.6667, 0.18], ["C", 0.3333, 0.1667, 0.18], ["C", 0.5, 0.5, 0.18], ["C", 0.6667, 0.8333, 0.18], ["C", 0.5, 1.0, 0.18], ["C", 0.6667, 0.3333, 0.18], ["C", 0.8333, 0.6667, 0.18], ["C", 0.8333, 0.1667, 0.18], ["Si", 1.0, 0.5, 0.2217], ["Si", 0.1667, 0.8333, 0.2217], ["Si", 0.0, 0.0, 0.2217], ["Si", 0.1667, 0.3333, 0.2217], ["Si", 0.3333, 0.6667, 0.2217], ["Si", 0.3333, 0.1667, 0.2217], ["Si", 0.5, 0.5, 0.2217], ["Si", 0.6667, 0.8333, 0.2217], ["Si", 0.5, 1.0, 0.2217], ["Si", 0.6667, 0.3333, 0.2217], ["Si", 0.8333, 0.6667, 0.2217], ["Si", 0.8333, 0.1667, 0.2217], ["C", 0.1667, 0.6667, 0.2356], ["C", 0.3333, 0.0, 0.2356], ["C", 0.1667, 0.1667, 0.2356], ["C", 0.3333, 0.5, 0.2356], ["C", 0.5, 0.8333, 0.2356], ["C", 0.5, 0.3333, 0.2356], ["C", 0.6667, 0.6667, 0.2356], ["C", 0.8333, 0.0, 0.2356], ["C", 0.6667, 0.1667, 0.2356], ["C", 0.8333, 0.5, 0.2356], ["C", 0.0, 0.8333, 0.2356], ["C", 0.0, 0.3333, 0.2356], ["H", 0.1667, 0.6667, 0.2591], ["H", 0.3333, 0.0, 0.2591], ["H", 0.1667, 0.1667, 0.2591], ["H", 0.3333, 0.5, 0.2591], ["H", 0.5, 0.8333, 0.2591], ["H", 0.5, 0.3333, 0.2591], ["H", 0.6667, 0.6667, 0.2591], ["H", 0.8333, 0.0, 0.2591], ["H", 0.6667, 0.1667, 0.2591], ["H", 0.8333, 0.5, 0.2591], ["H", 0.0, 0.8333, 0.2591], ["H", 0.0, 0.3333, 0.2591], ["O", 0.9161, 0.8424, 0.6884], ["Al", 0.0337, 0.0167, 0.9254], ["O", 0.6251, 0.6786, 0.8889], ["O", 0.6593, 0.811, 0.698], ["O", 0.5512, 0.241, 0.918], ["Sm", 0.9434, 0.5207, 0.7414], ["O", 0.5723, 0.0435, 0.7082], ["O", 0.1722, 0.8288, 0.9626], ["O", 0.1827, 0.8613, 0.702], ["Sm", 0.7585, 0.311, 0.799], ["O", 0.1593, 0.6099, 0.8563], ["O", 0.817, 0.0558, 0.7474], ["Sm", 0.1582, 0.9969, 0.6685], ["O", 0.714, 0.3195, 0.7501], ["Al", 0.6816, 0.9339, 0.7746], ["O", 0.4068, 0.4005, 0.9185], ["O", 0.6519, 0.0479, 0.797], ["Al", 0.2472, 0.3281, 0.8979], ["Al", 0.6281, 0.1702, 0.9445], ["O", 0.1551, 0.6847, 0.7583], ["O", 0.7163, 0.2804, 0.685], ["O", 0.4942, 0.5092, 0.6384], ["Sm", 0.0722, 0.9291, 0.7372], ["O", 0.8773, 0.707, 0.748], ["Al", 0.6788, 0.1114, 0.6672], ["O", 0.1353, 0.1211, 0.7056], ["O", 0.4735, 0.5103, 0.7584], ["Sm", 0.8162, 0.8628, 0.8754], ["O", 0.682, 0.7689, 0.7858], ["Sm", 0.3226, 0.3, 0.7351], ["O", 0.9094, 0.0821, 0.8182], ["O", 0.8649, 0.0, 0.9146], ["Al", 0.6162, 0.2252, 0.719], ["O", 0.3009, 0.0282, 0.7554], ["Al", 0.0638, 0.1279, 0.7978], ["O", 0.3351, 0.4119, 0.6938], ["O", 0.1618, 0.3336, 0.9655], ["Sm", 0.5411, 0.146, 0.8748], ["O", 0.8969, 0.5477, 0.8002], ["O", 0.7324, 0.205, 0.8452], ["O", 0.1671, 0.8405, 0.6386], ["Al", 0.8123, 0.9096, 0.6683], ["O", 0.923, 0.5581, 0.6871], ["Al", 0.4792, 0.3232, 0.9431], ["O", 0.3161, 0.4074, 0.8631], ["Sm", 0.4606, 0.6632, 0.8548], ["O", 0.6607, 0.56, 0.6926], ["Sm", 0.3454, 0.848, 0.733], ["Sm", 0.122, 0.8043, 0.868], ["Al", 0.1493, 0.4717, 0.9489], ["O", 0.375, 0.6906, 0.9008], ["O", 0.5267, 0.4903, 0.9656], ["O", 0.1588, 0.3399, 0.6395], ["Sm", 0.881, 0.742, 0.8016], ["O", 0.0129, 0.499, 0.9638], ["O", 0.5199, 0.5169, 0.822], ["Al", 0.8355, 0.6584, 0.6775], ["O", 0.6587, 0.8395, 0.9611], ["O", 0.8642, 0.669, 0.9622], ["Sm", 0.0815, 0.27, 0.6823], ["O", 0.3194, 0.6413, 0.9616], ["O", 0.7928, 0.1543, 0.9628], ["O", 0.3468, 0.1818, 0.9647], ["O", 0.4588, 0.2215, 0.838], ["O", 0.6512, 0.3207, 0.9662], ["Al", 0.4975, 0.6059, 0.7915], ["Al", 0.6846, 0.969, 0.7173], ["O", 0.6189, 0.034, 0.9181], ["Sm", 0.5026, 0.3529, 0.669], ["O", 0.1063, 0.2111, 0.7622], ["O", 0.3341, 0.171, 0.6408], ["O", 0.8371, 0.6715, 0.6395], ["O", 0.3239, 0.6954, 0.6992], ["O", 0.3392, 0.9504, 0.8862], ["Al", 0.3859, 0.3415, 0.8352], ["O", 0.6541, 0.8931, 0.8504], ["Al", 0.8394, 0.4042, 0.6586], ["O", 0.0073, 0.8464, 0.9118], ["Al", 0.968, 0.245, 0.751], ["O", 0.011, 0.0067, 0.9635], ["O", 0.6717, 0.8326, 0.641], ["Al", 0.0161, 0.7286, 0.9388], ["O", 0.4683, 0.2472, 0.712], ["Sm", 0.6647, 0.6707, 0.734], ["O", 0.4942, 0.0134, 0.9655], ["O", 0.5563, 0.8483, 0.7462], ["Al", 0.743, 0.0018, 0.9385], ["Al", 0.7423, 0.0567, 0.8308], ["O", 0.5331, 0.0229, 0.6421], ["O", 0.9632, 0.3598, 0.7786], ["Sm", 0.515, 0.6299, 0.9295], ["Sm", 0.4614, 0.6425, 0.6724], ["O", 0.0044, 0.3517, 0.719], ["O", 0.15, 0.4243, 0.9113], ["O", 0.0013, 0.5069, 0.638], ["O", 0.0518, 0.959, 0.7872], ["Sm", 0.2912, 0.041, 0.8023], ["O", 0.9287, 0.7919, 0.8476], ["O", 0.1935, 0.8318, 0.8209], ["O", 0.1141, 0.673, 0.9133], ["O", 0.8085, 0.065, 0.6845], ["Sm", 0.3587, 0.8653, 0.9277], ["Sm", 0.164, 0.684, 0.6697], ["O", 0.2379, 0.2168, 0.8131], ["O", 0.9799, 0.0092, 0.6421], ["O", 0.8285, 0.221, 0.6405], ["O", 0.3756, 0.6525, 0.8068], ["Sm", 0.1496, 0.6173, 0.805], ["Al", 0.185, 0.5817, 0.8923], ["O", 0.1527, 0.1451, 0.9016], ["O", 0.6812, 0.3703, 0.6375], ["O", 0.3258, 0.6711, 0.6391]]}, "structure_after_r2scan": {"lattice_angstrom": [[9.228, 5.328, 0.0], [-9.228, 5.328, 0.0], [0.0, 0.0, 45.428]], "sites_fractional": [["Si", 0.9997, 0.5007, 0.6009], ["Si", 0.1663, 0.8353, 0.6025], ["Si", 0.9971, 0.0045, 0.6052], ["Si", 0.1676, 0.3384, 0.6039], ["Si", 0.3336, 0.669, 0.6026], ["Si", 0.3317, 0.1666, 0.6024], ["Si", 0.4983, 0.5019, 0.6016], ["Si", 0.6672, 0.8337, 0.6039], ["Si", 0.5049, 0.0038, 0.6049], ["Si", 0.6684, 0.3404, 0.6003], ["Si", 0.8328, 0.6678, 0.6032], ["Si", 0.8331, 0.1771, 0.6038], ["C", 0.1665, 0.6689, 0.589], ["C", 0.336, 0.001, 0.59], ["C", 0.1646, 0.1681, 0.5903], ["C", 0.3325, 0.5026, 0.5887], ["C", 0.5019, 0.8363, 0.5902], ["C", 0.4982, 0.3342, 0.5886], ["C", 0.6675, 0.6689, 0.5891], ["C", 0.8322, 0.0058, 0.5913], ["C", 0.6664, 0.1705, 0.5891], ["C", 0.8356, 0.505, 0.5878], ["C", 0.9992, 0.8381, 0.5903], ["C", 0.0005, 0.3348, 0.5888], ["Si", 0.1666, 0.6669, 0.5476], ["Si", 0.3343, 1.0, 0.5481], ["Si", 0.1657, 0.1665, 0.5484], ["Si", 0.3328, 0.5003, 0.5477], ["Si", 0.5005, 0.8339, 0.5483], ["Si", 0.4993, 0.3331, 0.5474], ["Si", 0.6668, 0.6672, 0.5478], ["Si", 0.8333, 0.0013, 0.5486], ["Si", 0.6664, 0.1667, 0.5477], ["Si", 0.8339, 0.5013, 0.5471], ["Si", 0.9997, 0.8345, 0.5483], ["Si", 0.9999, 0.3329, 0.5476], ["C", 0.1667, 0.5, 0.5341], ["C", 0.3333, 0.8333, 0.5341], ["C", 0.1667, 1.0, 0.5341], ["C", 0.3333, 0.3333, 0.5341], ["C", 0.5, 0.6667, 0.5341], ["C", 0.5, 0.1667, 0.5341], ["C", 0.6667, 0.5, 0.5341], ["C", 0.8333, 0.8333, 0.5341], ["C", 0.6667, 1.0, 0.5341], ["C", 0.8333, 0.3333, 0.5341], ["C", 0.0, 0.6667, 0.5341], ["C", 0.0, 0.1667, 0.5341], ["Si", 0.1667, 0.5, 0.4924], ["Si", 0.3333, 0.8333, 0.4924], ["Si", 0.1667, 1.0, 0.4924], ["Si", 0.3333, 0.3333, 0.4924], ["Si", 0.5, 0.6667, 0.4924], ["Si", 0.5, 0.1667, 0.4924], ["Si", 0.6667, 0.5, 0.4924], ["Si", 0.8333, 0.8333, 0.4924], ["Si", 0.6667, 1.0, 0.4924], ["Si", 0.8333, 0.3333, 0.4924], ["Si", 0.0, 0.6667, 0.4924], ["Si", 0.0, 0.1667, 0.4924], ["C", 0.1667, 0.6667, 0.4785], ["C", 0.3333, 0.0, 0.4785], ["C", 0.1667, 0.1667, 0.4785], ["C", 0.3333, 0.5, 0.4785], ["C", 0.5, 0.8333, 0.4785], ["C", 0.5, 0.3333, 0.4785], ["C", 0.6667, 0.6667, 0.4785], ["C", 0.8333, 0.0, 0.4785], ["C", 0.6667, 0.1667, 0.4785], ["C", 0.8333, 0.5, 0.4785], ["C", 0.0, 0.8333, 0.4785], ["C", 0.0, 0.3333, 0.4785], ["Si", 0.1667, 0.6667, 0.437], ["Si", 0.3333, 0.0, 0.437], ["Si", 0.1667, 0.1667, 0.437], ["Si", 0.3333, 0.5, 0.437], ["Si", 0.5, 0.8333, 0.437], ["Si", 0.5, 0.3333, 0.437], ["Si", 0.6667, 0.6667, 0.437], ["Si", 0.8333, 0.0, 0.437], ["Si", 0.6667, 0.1667, 0.437], ["Si", 0.8333, 0.5, 0.437], ["Si", 0.0, 0.8333, 0.437], ["Si", 0.0, 0.3333, 0.437], ["C", 1.0, 0.5, 0.4232], ["C", 0.1667, 0.8333, 0.4232], ["C", 0.0, 0.0, 0.4232], ["C", 0.1667, 0.3333, 0.4232], ["C", 0.3333, 0.6667, 0.4232], ["C", 0.3333, 0.1667, 0.4232], ["C", 0.5, 0.5, 0.4232], ["C", 0.6667, 0.8333, 0.4232], ["C", 0.5, 1.0, 0.4232], ["C", 0.6667, 0.3333, 0.4232], ["C", 0.8333, 0.6667, 0.4232], ["C", 0.8333, 0.1667, 0.4232], ["Si", 1.0, 0.5, 0.3815], ["Si", 0.1667, 0.8333, 0.3815], ["Si", 0.0, 0.0, 0.3815], ["Si", 0.1667, 0.3333, 0.3815], ["Si", 0.3333, 0.6667, 0.3815], ["Si", 0.3333, 0.1667, 0.3815], ["Si", 0.5, 0.5, 0.3815], ["Si", 0.6667, 0.8333, 0.3815], ["Si", 0.5, 1.0, 0.3815], ["Si", 0.6667, 0.3333, 0.3815], ["Si", 0.8333, 0.6667, 0.3815], ["Si", 0.8333, 0.1667, 0.3815], ["C", 0.1667, 0.6667, 0.3677], ["C", 0.3333, 0.0, 0.3677], ["C", 0.1667, 0.1667, 0.3677], ["C", 0.3333, 0.5, 0.3677], ["C", 0.5, 0.8333, 0.3677], ["C", 0.5, 0.3333, 0.3677], ["C", 0.6667, 0.6667, 0.3677], ["C", 0.8333, 0.0, 0.3677], ["C", 0.6667, 0.1667, 0.3677], ["C", 0.8333, 0.5, 0.3677], ["C", 0.0, 0.8333, 0.3677], ["C", 0.0, 0.3333, 0.3677], ["H", 0.1667, 0.6667, 0.3441], ["H", 0.3333, 0.0, 0.3441], ["H", 0.1667, 0.1667, 0.3441], ["H", 0.3333, 0.5, 0.3441], ["H", 0.5, 0.8333, 0.3441], ["H", 0.5, 0.3333, 0.3441], ["H", 0.6667, 0.6667, 0.3441], ["H", 0.8333, 0.0, 0.3441], ["H", 0.6667, 0.1667, 0.3441], ["H", 0.8333, 0.5, 0.3441], ["H", 0.0, 0.8333, 0.3441], ["H", 0.0, 0.3333, 0.3441], ["Si", 0.9986, 0.4968, 0.0005], ["Si", 0.168, 0.8303, 0.0003], ["Si", 0.0031, 0.9986, 0.9995], ["Si", 0.1657, 0.3274, 0.0012], ["Si", 0.3307, 0.659, 0.9995], ["Si", 0.3332, 0.1653, 0.0001], ["Si", 0.5045, 0.4943, 0.001], ["Si", 0.6657, 0.8314, 0.9992], ["Si", 0.4967, 0.9989, 0.0018], ["Si", 0.6643, 0.3302, 0.0019], ["Si", 0.8378, 0.6642, 0.9983], ["Si", 0.8287, 0.1639, 0.0003], ["C", 0.1669, 0.663, 0.014], ["C", 0.3308, 0.9974, 0.0143], ["C", 0.1667, 0.1635, 0.0144], ["C", 0.3358, 0.4968, 0.0137], ["C", 0.4975, 0.8292, 0.0128], ["C", 0.4995, 0.3294, 0.0156], ["C", 0.6701, 0.667, 0.0125], ["C", 0.833, 0.9982, 0.0127], ["C", 0.6653, 0.1639, 0.015], ["C", 0.8329, 0.4974, 0.0137], ["C", 0.0011, 0.831, 0.0134], ["C", 0.997, 0.3294, 0.0138], ["Si", 0.1668, 0.666, 0.0554], ["Si", 0.3323, 0.9996, 0.0556], ["Si", 0.1668, 0.166, 0.0555], ["Si", 0.334, 0.4996, 0.0553], ["Si", 0.4991, 0.8319, 0.0551], ["Si", 0.4995, 0.3324, 0.0561], ["Si", 0.6679, 0.6672, 0.0548], ["Si", 0.8333, 0.9997, 0.0549], ["Si", 0.6666, 0.1664, 0.056], ["Si", 0.8334, 0.4999, 0.0554], ["Si", 0.0002, 0.8329, 0.055], ["Si", 0.9988, 0.3323, 0.0554], ["C", 0.1667, 0.5, 0.0692], ["C", 0.3333, 0.8333, 0.0692], ["C", 0.1667, 1.0, 0.0692], ["C", 0.3333, 0.3333, 0.0692], ["C", 0.5, 0.6667, 0.0692], ["C", 0.5, 0.1667, 0.0692], ["C", 0.6667, 0.5, 0.0692], ["C", 0.8333, 0.8333, 0.0692], ["C", 0.6667, 1.0, 0.0692], ["C", 0.8333, 0.3333, 0.0692], ["C", 0.0, 0.6667, 0.0692], ["C", 0.0, 0.1667, 0.0692], ["Si", 0.1667, 0.5, 0.1109], ["Si", 0.3333, 0.8333, 0.1109], ["Si", 0.1667, 1.0, 0.1109], ["Si", 0.3333, 0.3333, 0.1109], ["Si", 0.5, 0.6667, 0.1109], ["Si", 0.5, 0.1667, 0.1109], ["Si", 0.6667, 0.5, 0.1109], ["Si", 0.8333, 0.8333, 0.1109], ["Si", 0.6667, 1.0, 0.1109], ["Si", 0.8333, 0.3333, 0.1109], ["Si", 0.0, 0.6667, 0.1109], ["Si", 0.0, 0.1667, 0.1109], ["C", 0.1667, 0.6667, 0.1247], ["C", 0.3333, 0.0, 0.1247], ["C", 0.1667, 0.1667, 0.1247], ["C", 0.3333, 0.5, 0.1247], ["C", 0.5, 0.8333, 0.1247], ["C", 0.5, 0.3333, 0.1247], ["C", 0.6667, 0.6667, 0.1247], ["C", 0.8333, 0.0, 0.1247], ["C", 0.6667, 0.1667, 0.1247], ["C", 0.8333, 0.5, 0.1247], ["C", 0.0, 0.8333, 0.1247], ["C", 0.0, 0.3333, 0.1247], ["Si", 0.1667, 0.6667, 0.1663], ["Si", 0.3333, 0.0, 0.1663], ["Si", 0.1667, 0.1667, 0.1663], ["Si", 0.3333, 0.5, 0.1663], ["Si", 0.5, 0.8333, 0.1663], ["Si", 0.5, 0.3333, 0.1663], ["Si", 0.6667, 0.6667, 0.1663], ["Si", 0.8333, 0.0, 0.1663], ["Si", 0.6667, 0.1667, 0.1663], ["Si", 0.8333, 0.5, 0.1663], ["Si", 0.0, 0.8333, 0.1663], ["Si", 0.0, 0.3333, 0.1663], ["C", 1.0, 0.5, 0.18], ["C", 0.1667, 0.8333, 0.18], ["C", 0.0, 0.0, 0.18], ["C", 0.1667, 0.3333, 0.18], ["C", 0.3333, 0.6667, 0.18], ["C", 0.3333, 0.1667, 0.18], ["C", 0.5, 0.5, 0.18], ["C", 0.6667, 0.8333, 0.18], ["C", 0.5, 1.0, 0.18], ["C", 0.6667, 0.3333, 0.18], ["C", 0.8333, 0.6667, 0.18], ["C", 0.8333, 0.1667, 0.18], ["Si", 1.0, 0.5, 0.2217], ["Si", 0.1667, 0.8333, 0.2217], ["Si", 0.0, 0.0, 0.2217], ["Si", 0.1667, 0.3333, 0.2217], ["Si", 0.3333, 0.6667, 0.2217], ["Si", 0.3333, 0.1667, 0.2217], ["Si", 0.5, 0.5, 0.2217], ["Si", 0.6667, 0.8333, 0.2217], ["Si", 0.5, 1.0, 0.2217], ["Si", 0.6667, 0.3333, 0.2217], ["Si", 0.8333, 0.6667, 0.2217], ["Si", 0.8333, 0.1667, 0.2217], ["C", 0.1667, 0.6667, 0.2356], ["C", 0.3333, 0.0, 0.2356], ["C", 0.1667, 0.1667, 0.2356], ["C", 0.3333, 0.5, 0.2356], ["C", 0.5, 0.8333, 0.2356], ["C", 0.5, 0.3333, 0.2356], ["C", 0.6667, 0.6667, 0.2356], ["C", 0.8333, 0.0, 0.2356], ["C", 0.6667, 0.1667, 0.2356], ["C", 0.8333, 0.5, 0.2356], ["C", 0.0, 0.8333, 0.2356], ["C", 0.0, 0.3333, 0.2356], ["H", 0.1667, 0.6667, 0.2591], ["H", 0.3333, 0.0, 0.2591], ["H", 0.1667, 0.1667, 0.2591], ["H", 0.3333, 0.5, 0.2591], ["H", 0.5, 0.8333, 0.2591], ["H", 0.5, 0.3333, 0.2591], ["H", 0.6667, 0.6667, 0.2591], ["H", 0.8333, 0.0, 0.2591], ["H", 0.6667, 0.1667, 0.2591], ["H", 0.8333, 0.5, 0.2591], ["H", 0.0, 0.8333, 0.2591], ["H", 0.0, 0.3333, 0.2591], ["O", 0.9161, 0.8218, 0.6878], ["Al", 0.0322, 0.9927, 0.9268], ["O", 0.6287, 0.6831, 0.8838], ["O", 0.6608, 0.7911, 0.6964], ["O", 0.5476, 0.2233, 0.9183], ["Sm", 0.9066, 0.4783, 0.7396], ["O", 0.5629, 0.0083, 0.706], ["O", 0.1717, 0.8194, 0.9639], ["O", 0.18, 0.834, 0.7034], ["Sm", 0.6922, 0.2835, 0.7985], ["O", 0.1632, 0.5867, 0.857], ["O", 0.8065, 0.0245, 0.7475], ["Sm", 0.1794, 0.9961, 0.6714], ["O", 0.6566, 0.2863, 0.7469], ["Al", 0.6667, 0.9043, 0.7741], ["O", 0.414, 0.3892, 0.9177], ["O", 0.6305, 0.0211, 0.7942], ["Al", 0.2466, 0.3099, 0.8995], ["Al", 0.6318, 0.1627, 0.945], ["O", 0.1206, 0.6473, 0.7589], ["O", 0.6968, 0.2531, 0.684], ["O", 0.4931, 0.4964, 0.637], ["Sm", 0.0532, 0.89, 0.7377], ["O", 0.8566, 0.6737, 0.7493], ["Al", 0.6713, 0.0862, 0.6665], ["O", 0.1089, 0.093, 0.7091], ["O", 0.4562, 0.477, 0.7594], ["Sm", 0.8131, 0.8924, 0.8711], ["O", 0.6617, 0.7433, 0.788], ["Sm", 0.3086, 0.2599, 0.7365], ["O", 0.8895, 0.048, 0.8206], ["O", 0.8616, 0.9755, 0.9165], ["Al", 0.5793, 0.1784, 0.7159], ["O", 0.2943, 0.0044, 0.7573], ["Al", 0.0496, 0.1044, 0.7999], ["O", 0.331, 0.3805, 0.6944], ["O", 0.1592, 0.3328, 0.966], ["Sm", 0.5474, 0.1244, 0.8745], ["O", 0.8594, 0.5094, 0.8024], ["O", 0.7364, 0.2029, 0.8418], ["O", 0.1653, 0.8328, 0.6385], ["Al", 0.8149, 0.8926, 0.6674], ["O", 0.9068, 0.5295, 0.6858], ["Al", 0.482, 0.3134, 0.9439], ["O", 0.3079, 0.3824, 0.864], ["Sm", 0.4445, 0.6519, 0.8532], ["O", 0.6565, 0.5389, 0.6921], ["Sm", 0.3278, 0.8028, 0.7364], ["Sm", 0.1018, 0.7733, 0.8703], ["Al", 0.1491, 0.4711, 0.9491], ["O", 0.3732, 0.6757, 0.9014], ["O", 0.5254, 0.4819, 0.9657], ["O", 0.1647, 0.3454, 0.6393], ["Sm", 0.8698, 0.7185, 0.8045], ["O", 0.012, 0.5032, 0.9639], ["O", 0.5018, 0.4902, 0.8215], ["Al", 0.8292, 0.6389, 0.6763], ["O", 0.6589, 0.8364, 0.9622], ["O", 0.8586, 0.6598, 0.9628], ["Sm", 0.0654, 0.2445, 0.6812], ["O", 0.3171, 0.6391, 0.962], ["O", 0.7968, 0.1526, 0.9632], ["O", 0.3438, 0.1741, 0.9647], ["O", 0.4652, 0.2081, 0.8344], ["O", 0.6498, 0.315, 0.9658], ["Al", 0.4782, 0.5773, 0.7913], ["Al", 0.6813, 0.9437, 0.7162], ["O", 0.6295, 0.0287, 0.9184], ["Sm", 0.501, 0.3324, 0.6675], ["O", 0.0937, 0.2044, 0.7666], ["O", 0.3287, 0.1612, 0.6384], ["O", 0.8306, 0.6644, 0.6388], ["O", 0.3016, 0.6493, 0.7011], ["O", 0.3334, 0.9288, 0.8831], ["Al", 0.3757, 0.3168, 0.8359], ["O", 0.6204, 0.9028, 0.8508], ["Al", 0.8293, 0.3781, 0.6578], ["O", 0.0206, 0.8277, 0.9155], ["Al", 0.9484, 0.2165, 0.7519], ["O", 0.0078, 0.0026, 0.9643], ["O", 0.6738, 0.8295, 0.6402], ["Al", 0.0149, 0.7, 0.9421], ["O", 0.4174, 0.1701, 0.7049], ["Sm", 0.6467, 0.6421, 0.7344], ["O", 0.4975, 0.0096, 0.9658], ["O", 0.5518, 0.8149, 0.7444], ["Al", 0.751, 0.9973, 0.9403], ["Al", 0.7266, 0.048, 0.8274], ["O", 0.5276, 0.0134, 0.641], ["O", 0.9142, 0.3223, 0.7769], ["Sm", 0.5329, 0.6297, 0.9277], ["Sm", 0.4548, 0.6203, 0.6721], ["O", 0.9809, 0.3175, 0.7192], ["O", 0.1496, 0.4065, 0.9124], ["O", 0.9892, 0.4893, 0.637], ["O", 0.0384, 0.9408, 0.7873], ["Sm", 0.2714, 0.0019, 0.805], ["O", 0.9186, 0.7878, 0.8505], ["O", 0.1355, 0.7766, 0.8193], ["O", 0.1094, 0.6438, 0.915], ["O", 0.8045, 0.0451, 0.6841], ["Sm", 0.3551, 0.8561, 0.9287], ["Sm", 0.1547, 0.6619, 0.6692], ["O", 0.2194, 0.1832, 0.817], ["O", 0.9852, 0.0055, 0.6428], ["O", 0.8258, 0.2054, 0.6408], ["O", 0.3543, 0.6274, 0.8035], ["Sm", 0.1071, 0.5584, 0.8053], ["Al", 0.1857, 0.5612, 0.8932], ["O", 0.1471, 0.1259, 0.9029], ["O", 0.6828, 0.3604, 0.6361], ["O", 0.3301, 0.6698, 0.6385]]}, "definitions": "The barrier for holes is the channel's valence edge less the insulator's, and that for electrons is the insulator's conduction edge less the channel's. By our own rule, the glass's valence edge passes over one filled level for every 20 anions, which in oxides usually puts it 0.2 to 0.7 eV under the highest, and with nitrogen can put it further. Its conduction edge passes over up to as many empty levels that are spread over fewer than ten atoms.", "run_times": ["r²SCAN and HSE06 on the channel's crystal in our DFT code (8 atoms): 8 s on 16 vCPUs (Intel Xeon).", "melt, quench and vibrations of the glass with PET-MAD, 6 runs (105 atoms): 2,243 to 2,611 s each on 4 vCPUs (AMD EPYC).", "r²SCAN relaxation of the glass in our DFT code, 6 runs (105 atoms): 200 to 678 s each on 16 vCPUs (AMD EPYC, Intel Xeon).", "levels of the glass in our DFT code, once with HSE06 and twice with dielectric-dependent PBE0, 6 runs (105 atoms): 163 to 250 s each on 16 vCPUs (AMD EPYC).", "melt and quench of the insulator on the channel with PET-MAD, 10 runs (280 atoms): 1,163 to 2,334 s each on 16 vCPUs (AMD EPYC).", "r²SCAN relaxation of the stack in our DFT code, 10 runs (376 atoms): 213 to 348 s each on 16 vCPUs (AMD EPYC)."]}